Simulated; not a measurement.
{"property": "hyperfine couplings of a paramagnetic defect, as ESR and ENDOR would see them", "host": "rock-salt MgO", "formula": "MgO", "defect": "N on a site of O next to an interstitial H", "symbol": "N_O–H_i", "charge": -1, "spin_S": "1/2", "method": "Every coupling is calculated by DFT, and not measured, in the plane-wave PAW program VASP 6.6.1 (a patched build), with the tensors as in Szász, Hornos, Marsman and Gali (Phys. Rev. B 88, 075202). Each is under its method's name: the screened hybrid HSE06; DD-PBE0, an unscreened hybrid with a share of 1/ε∞ = 0.333 of exact exchange (with ε∞ from r²SCAN in our DFT code); the meta-GGA r²SCAN; or the GGA PBEsol. With less exact exchange a trapped carrier tends to spread further. The cell has 160 sites, on r²SCAN's lattice from our DFT code, with the Γ point alone, a cutoff of 405 eV and the PAW files H, Mg_pv, N and O. The starting structure and the spin came from an earlier search over sites, shapes and spins, in r²SCAN and HSE06 in our DFT code. HSE06 relaxed it at that spin, aiming at forces under 0.05 eV/Å. Each method was then made self-consistent at that one structure and spin, from HSE06's orbitals. The contact term includes VASP's perturbative term for the core's polarisation at N and O, which VASP finds with a GGA's potential in every method. It leaves out the frozen core's polarisation at Mg. The calculation is scalar-relativistic, with no spin–orbit coupling, and so has no g shift and no orbital term. It has no vibrations either. Nuclear spins, moments and abundances are from EasySpin's table, after Stone (IAEA INDC(NDS)-0658 and 0650).", "lab_check": "For nuclei other than transition-metal guests' own, the method passed its check against 73 measured couplings of 45 centres: HSE06's median error in a coupling's size was 7%, with 65 within 30%. DD-PBE0's was 7%, r²SCAN's 10% and PBEsol's 19%. HSE06's median error in 16 measured quadrupole couplings' sizes was 8%, and 58 of 71 centres had the point group of their source's model. Signs weren't checked, and many of the measured values were read from abstracts or from others' tables. Another 8 measured centres have no finished calculation.", "known_error": "In tests in HSE06 on a few centres, the largest coupling of the atom with the most spin changed by up to 7% in a cell twice as large (5 centres, in SiC, AlN, Si₃N₄ and HfO₂), by up to 3% with a higher cutoff and finer grids (9 centres), and by under 1% when relaxed further (10). In the first two of those tests, weaker couplings changed by up to 11% and 6%. All of those were at the Γ point. For five more centres in smaller cells of InGaZnO₄, In₂O₃ and ZnO, three of them at a mean-value point, the higher cutoff and finer grids changed none by over 4%. In narrower gaps the spin reaches further, and the errors are larger: for Se⁺ in Si, in PBEsol, 512 sites on a mesh changed the nearest Si's coupling by about 20%, and a weaker one by over a factor of two. Each PAW file was tested on a few small radicals or free ions, against all-electron X2C in PySCF in the same functional, with the coupling's operator by our own code. Each isotope below has VASP's error in a for the worst test with s-like spin, and for the worst with pure p or d spin, whose a comes from polarisation alone, where there was such a test. Those errors are percentages of the all-electron HSE06 value, and a positive one lies on the side away from zero. With p or d spin, much of r²SCAN's and PBEsol's difference from HSE06 in a is this error in the core's treatment, so b and the atoms' spins compare the functionals more fairly. The field gradients weren't tested in that way. Quadrupole couplings of B, Zn, Ga, Ge and In may be somewhat off. Searching 61 defects again, with three times the random moves, found a lower state at 7 of their 183 stable charges (4%).", "definitions": "Couplings are for H = S·A·I, with the state's whole spin S, and include the sign of the isotope's magnetic moment. The isotropic part a is the contact term. The axial part b is half of the dipolar principal value of largest size, so an axial tensor has a + 2b along its axis and a − b across it. At g = 2, 28.0 MHz splits a line by 1 mT. Vzz is the electric field gradient's principal value of largest size, and η is |Vxx − Vyy|/|Vzz|. In the methods other than HSE06, b and Vzz are from the principal values whose axes lie nearest to HSE06's. An atom's spin is the net spin, in electrons, of all the space that is nearer to it than to any other atom, so a vacancy's is shared among its neighbours. The parts by angular momentum are those within its PAW sphere, which misses much of a diffuse orbital and can take in some of a neighbour's. Places are in Å from the defect's middle. They and the axes are in the Cartesian frame of the primitive cell below. A small v is a vacancy.", "notes": ["In the search this charge was never the lowest, at any Fermi level in the gap, so it would be seen only out of equilibrium, as after light or irradiation."], "structure_in_HSE06": {"in_words": "One H lies between the sites, with 4 Mg at 1.85 to 1.88 Å and 4 O at 1.91 to 1.98 Å. One N lies on a 6-fold site of O, with 6 Mg at 2.03 to 2.06 Å. Those two atoms are 3.43 Å apart.", "atoms_as_element_x_y_z_spin": ["H -0.51 -0.51 1.55 0.51", "N 0.51 0.51 -1.55 0.00", "Mg 0.55 0.55 0.47 0.00", "Mg -1.61 -1.61 0.52 0.00", "Mg -1.62 0.53 2.66 0.00", "Mg 0.53 -1.62 2.66 0.00", "O 0.57 -1.70 0.53 0.12", "O -1.70 0.57 0.53 0.12", "O 0.57 0.57 2.73 0.11", "O -1.65 -1.65 2.71 0.09", "Mg 0.51 0.51 -3.60 0.00", "Mg 0.51 2.57 -1.56 0.00", "Mg 2.57 0.51 -1.56 0.00", "Mg 0.52 -1.55 -1.56 0.00", "Mg -1.55 0.51 -1.55 0.00"]}, "spin_on_all_atoms_by_element": {"HSE06": {"H": 0.51, "Mg": 0.02, "N": 0.0, "O": 0.47}, "DD-PBE0": {"H": 0.52, "Mg": 0.02, "N": 0.0, "O": 0.46}, "r²SCAN": {"H": 0.49, "Mg": 0.03, "N": 0.0, "O": 0.48}, "PBEsol": {"H": 0.46, "Mg": 0.05, "N": 0.0, "O": 0.49}}, "isotopes": {"¹H": {"I": "1/2", "γ/2π_MHz/T": 42.577, "natural_abundance_percent": 99.9885, "tests_on_radicals": {"with s-like spin": {"all_electron_a_in_HSE06_MHz": 1440, "VASP's_error_percent": {"HSE06": 0, "r²SCAN": 1, "PBEsol": 0}}}}, "¹⁴N": {"I": "1", "γ/2π_MHz/T": 3.078, "Q_barn": 0.02044, "natural_abundance_percent": 99.632, "tests_on_radicals": {"with s-like spin": {"all_electron_a_in_HSE06_MHz": 127, "VASP's_error_percent": {"HSE06": 2, "r²SCAN": 13, "PBEsol": 5}}, "with pure p spin": {"all_electron_a_in_HSE06_MHz": 26.2, "VASP's_error_percent": {"HSE06": 6, "r²SCAN": 67, "PBEsol": 22}}, "VASP's_error_in_b_in_HSE06_percent": 3}}, "¹⁷O": {"I": "5/2", "γ/2π_MHz/T": -5.774, "Q_barn": -0.0256, "natural_abundance_percent": 0.038, "tests_on_radicals": {"with s-like spin": {"all_electron_a_in_HSE06_MHz": -275, "VASP's_error_percent": {"HSE06": 3, "r²SCAN": 15, "PBEsol": 6}}, "with pure p spin": {"all_electron_a_in_HSE06_MHz": -58.8, "VASP's_error_percent": {"HSE06": 5, "r²SCAN": 69, "PBEsol": 19}}, "VASP's_error_in_b_in_HSE06_percent": 2}}, "²⁵Mg": {"I": "5/2", "γ/2π_MHz/T": -2.608, "Q_barn": 0.199, "natural_abundance_percent": 10.0, "tests_on_radicals": {"with s-like spin": {"all_electron_a_in_HSE06_MHz": -177, "VASP's_error_percent": {"HSE06": 0, "r²SCAN": -6, "PBEsol": 0}}, "VASP's_error_in_b_in_HSE06_percent": 1}}}, "about_the_shells": "No symmetry was imposed on the runs. The approximate point group has those of the crystal's operations that keep the nearby atoms within 0.07 Å (0.2 Å in a flexible network, if its bonds match), and the main spins and their couplings within 15%, in HSE06 or on a mesh if one was run. Spins and tensors are averaged over it, since the supercell and its k-point often have less symmetry than the defect. Where they split like nuclei by more than that, the group found is too low. A shell is the nuclei of one element that lie about as far from the defect's middle and whose principal values match within about 5% of the largest, by symmetry or by chance. Its values are their mean, and its place, neighbours and axis are those of one of them. Only the defect's own atoms, those with the most spin and the most strongly coupled are given, and none that lies nearly as close to the defect's image in the next cell. The values are for one frozen structure, whose spin can be gathered on fewer atoms than ESR finds. A real centre that hops or tunnels between like distortions shows their average, and one on another of the host's sites may differ.", "approximate_point_group": "Cs", "shells": [{"nucleus": "¹H", "count": 1, "role": "the defect's own and the one with the most spin in HSE06", "place_Å": "-0.51 -0.51 1.55", "neighbours": "4 Mg at 1.85 to 1.88 Å and 4 O at 1.91 to 1.98 Å", "spin_on_each_atom": {"HSE06": 0.508, "DD-PBE0": 0.521, "r²SCAN": 0.494, "PBEsol": 0.456}, "spin_in_its_sphere_in_HSE06": {"s": 0.309, "p": 0.001}, "isotropic_a_MHz": {"HSE06": 1207, "DD-PBE0": 1245, "r²SCAN": 1211, "PBEsol": 1043}, "axial_b_MHz": {"HSE06": 1.68, "DD-PBE0": 1.75, "r²SCAN": 1.72, "PBEsol": 1.37}, "principal_values_in_HSE06_MHz": [1210, 1206, 1204]}, {"nucleus": "¹⁴N", "count": 1, "role": "the defect's own", "place_Å": "0.51 0.51 -1.55", "from_the_nearest_atom_with_the_most_spin_Å": 3.43, "neighbours": "6 Mg at 2.03 to 2.06 Å", "spin_on_each_atom": {"HSE06": -0.001, "DD-PBE0": -0.001, "r²SCAN": -0.002, "PBEsol": -0.001}, "spin_in_its_sphere_in_HSE06": {"p": -0.001}, "isotropic_a_MHz": {"HSE06": -0.3, "DD-PBE0": -0.34, "r²SCAN": -0.41, "PBEsol": -0.14}, "core's_part_of_a_in_HSE06_MHz": 0.05, "axial_b_MHz": {"HSE06": 0.07, "DD-PBE0": 0.07, "r²SCAN": 0.05, "PBEsol": 0.08}, "principal_values_in_HSE06_MHz": [-0.38, -0.36, -0.16], "axis_of_b_in_HSE06": "-0.27 -0.27 0.92", "quadrupole_coupling_eQVzz/h_MHz": {"HSE06": -0.04, "DD-PBE0": -0.04, "r²SCAN": -0.05, "PBEsol": -0.04}}, {"nucleus": "¹⁷O", "count": 2, "place_Å": "-1.70 0.57 0.53", "from_the_nearest_atom_with_the_most_spin_Å": 1.91, "neighbours": "1 H at 1.91 Å and 6 Mg at 2.02 to 2.26 Å", "spin_on_each_atom": {"HSE06": 0.123, "DD-PBE0": 0.121, "r²SCAN": 0.126, "PBEsol": 0.125}, "spin_in_its_sphere_in_HSE06": {"s": 0.011, "p": 0.102}, "isotropic_a_MHz": {"HSE06": -92.2, "DD-PBE0": -95.0, "r²SCAN": -96.9, "PBEsol": -86.9}, "core's_part_of_a_in_HSE06_MHz": 16.2, "axial_b_MHz": {"HSE06": -20.7, "DD-PBE0": -20.7, "r²SCAN": -21.1, "PBEsol": -19.9}, "principal_values_in_HSE06_MHz": [-134, -71.6, -71.5], "axis_of_b_in_HSE06": "0.64 -0.57 0.52", "quadrupole_coupling_eQVzz/h_MHz": {"HSE06": 0.66, "DD-PBE0": 0.65, "r²SCAN": 0.7, "PBEsol": 0.69}, "η_in_HSE06": 0.97}, {"nucleus": "¹⁷O", "count": 1, "place_Å": "0.57 0.57 2.73", "from_the_nearest_atom_with_the_most_spin_Å": 1.92, "neighbours": "1 H at 1.92 Å and 6 Mg at 2.04 to 2.25 Å", "spin_on_each_atom": {"HSE06": 0.113, "DD-PBE0": 0.112, "r²SCAN": 0.116, "PBEsol": 0.116}, "spin_in_its_sphere_in_HSE06": {"s": 0.011, "p": 0.094}, "isotropic_a_MHz": {"HSE06": -88.8, "DD-PBE0": -91.2, "r²SCAN": -93.0, "PBEsol": -84.4}, "core's_part_of_a_in_HSE06_MHz": 15.0, "axial_b_MHz": {"HSE06": -19.1, "DD-PBE0": -19.1, "r²SCAN": -19.5, "PBEsol": -18.5}, "principal_values_in_HSE06_MHz": [-127, -69.7, -69.7], "axis_of_b_in_HSE06": "0.56 0.56 0.61", "quadrupole_coupling_eQVzz/h_MHz": {"HSE06": -0.38, "DD-PBE0": -0.34, "r²SCAN": -0.43, "PBEsol": -0.46}, "η_in_HSE06": 0.04}, {"nucleus": "¹⁷O", "count": 1, "place_Å": "-1.65 -1.65 2.71", "from_the_nearest_atom_with_the_most_spin_Å": 1.98, "neighbours": "1 H at 1.98 Å and 6 Mg at 2.05 to 2.19 Å", "spin_on_each_atom": {"HSE06": 0.089, "DD-PBE0": 0.088, "r²SCAN": 0.091, "PBEsol": 0.093}, "spin_in_its_sphere_in_HSE06": {"s": 0.008, "p": 0.074}, "isotropic_a_MHz": {"HSE06": -70.0, "DD-PBE0": -71.8, "r²SCAN": -73.4, "PBEsol": -67.4}, "core's_part_of_a_in_HSE06_MHz": 11.8, "axial_b_MHz": {"HSE06": -15.3, "DD-PBE0": -15.3, "r²SCAN": -15.5, "PBEsol": -14.9}, "principal_values_in_HSE06_MHz": [-101, -54.7, -54.7], "axis_of_b_in_HSE06": "-0.58 -0.58 0.58", "quadrupole_coupling_eQVzz/h_MHz": {"HSE06": -0.12, "DD-PBE0": -0.09, "r²SCAN": -0.12, "PBEsol": -0.2}}, {"nucleus": "²⁵Mg", "count": 2, "place_Å": "-1.62 0.53 2.66", "from_the_nearest_atom_with_the_most_spin_Å": 1.88, "neighbours": "1 H at 1.88 Å and 6 O at 2.08 to 2.19 Å", "spin_on_each_atom": {"HSE06": -0.001, "DD-PBE0": -0.002, "r²SCAN": -0.001, "PBEsol": 0.002}, "spin_in_its_sphere_in_HSE06": {"s": -0.001, "d": 0.002}, "isotropic_a_MHz": {"HSE06": 2.56, "DD-PBE0": 2.85, "r²SCAN": 2.18, "PBEsol": 0.76}, "axial_b_MHz": {"HSE06": -0.68, "DD-PBE0": -0.68, "r²SCAN": -0.65, "PBEsol": -0.62}, "principal_values_in_HSE06_MHz": [3.24, 3.23, 1.21], "axis_of_b_in_HSE06": "0.59 -0.57 -0.56", "quadrupole_coupling_eQVzz/h_MHz": {"HSE06": -1.67, "DD-PBE0": -1.61, "r²SCAN": -1.81, "PBEsol": -1.69}, "η_in_HSE06": 0.63}, {"nucleus": "²⁵Mg", "count": 1, "place_Å": "-1.61 -1.61 0.52", "from_the_nearest_atom_with_the_most_spin_Å": 1.87, "neighbours": "1 H at 1.87 Å and 6 O at 2.07 to 2.19 Å", "spin_on_each_atom": {"HSE06": -0.001, "DD-PBE0": -0.002, "r²SCAN": -0.001, "PBEsol": 0.002}, "spin_in_its_sphere_in_HSE06": {"s": -0.001, "d": 0.002}, "isotropic_a_MHz": {"HSE06": 2.12, "DD-PBE0": 2.42, "r²SCAN": 1.7, "PBEsol": 0.23}, "axial_b_MHz": {"HSE06": -0.72, "DD-PBE0": -0.73, "r²SCAN": -0.69, "PBEsol": -0.66}, "principal_values_in_HSE06_MHz": [2.84, 2.84, 0.68], "axis_of_b_in_HSE06": "0.58 0.58 0.57", "quadrupole_coupling_eQVzz/h_MHz": {"HSE06": -1.74, "DD-PBE0": -1.64, "r²SCAN": -1.92, "PBEsol": -1.82}, "η_in_HSE06": 0.21}, {"nucleus": "²⁵Mg", "count": 1, "place_Å": "0.55 0.55 0.47", "from_the_nearest_atom_with_the_most_spin_Å": 1.85, "neighbours": "1 H at 1.85 Å, 1 N at 2.03 Å and 5 O at 2.09 to 2.26 Å", "spin_on_each_atom": {"HSE06": 0.0, "DD-PBE0": 0.0, "r²SCAN": 0.001, "PBEsol": 0.003}, "spin_in_its_sphere_in_HSE06": {"p": 0.001, "d": 0.002}, "isotropic_a_MHz": {"HSE06": 0.06, "DD-PBE0": 0.3, "r²SCAN": -0.33, "PBEsol": -1.65}, "axial_b_MHz": {"HSE06": -0.83, "DD-PBE0": -0.84, "r²SCAN": -0.78, "PBEsol": -0.77}, "principal_values_in_HSE06_MHz": [-1.6, 0.9, 0.88], "axis_of_b_in_HSE06": "-0.57 -0.57 0.58", "quadrupole_coupling_eQVzz/h_MHz": {"HSE06": -10.0, "DD-PBE0": -10.1, "r²SCAN": -10.2, "PBEsol": -9.42}, "η_in_HSE06": 0.14}], "agreement_between_methods": {"about": "Each is against HSE06. The overlap is 1 − Σ|s − s′|/Σ(|s| + |s′|) over all atoms, and is 1 where their spins are the same. The counts and the mean are over the shells above that have a principal value of 5 MHz or more in HSE06, and the mean is of the changes' sizes, in the principal value whose axis lies nearest to that of HSE06's largest.", "DD-PBE0": {"overlap_of_the_atoms'_spins": 0.99, "shells_with_the_same_sign_of_a": "4 of 4", "same_strongest_shell": true, "mean_change_in_the_largest_principal_value_percent": 2}, "r²SCAN": {"overlap_of_the_atoms'_spins": 0.98, "shells_with_the_same_sign_of_a": "4 of 4", "same_strongest_shell": true, "mean_change_in_the_largest_principal_value_percent": 3}, "PBEsol": {"overlap_of_the_atoms'_spins": 0.95, "shells_with_the_same_sign_of_a": "4 of 4", "same_strongest_shell": true, "mean_change_in_the_largest_principal_value_percent": 7}}, "host_crystal": {"space_group": "Fm-3m", "primitive_cell_Å": ["2.1019 -2.1019 0.0000", "-2.1019 0.0000 -2.1019", "2.1019 2.1019 0.0000"], "supercell_matrix": [[1, 4, 5], [-1, -2, 3], [3, -2, -1]], "nearest_image_Å": 12.6}, "run_times": ["a rough start in PBEsol or PBEsol+U, an HSE06 relaxation, and the couplings in HSE06 and then in the three other methods, in VASP (161 atoms): 4,982 s on 16 vCPUs (AMD EPYC)."]}